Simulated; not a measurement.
{"formula": "AgGa3", "space_group": "Pm-3m", "property": "relaxed structure and formation energy", "method": {"name": "r²SCAN", "program": "dft", "known_error": "On alloys and other crystals with few anions or none in our tests, it missed measured formation enthalpies by 0.05 eV per atom and volumes by 1.5% on average. Its competing phases and elements may have used any of our builds. Put on one zero, their energies agreed within 0.13 meV per atom in nine of ten, but about one magnetic run in fifty ended in another state."}, "notes": ["A learned potential took the relaxation's first steps, and DFT finished it. No distortion of lower symmetry was looked for, except any that an order of spins or orbitals brings, so the crystal may be unstable against one.", "The hull is built from a list of measured and predicted phases of these elements, in the same method. Most of those were relaxed by a learned potential and then loosely by DFT, which in a few left the potential's cell as it was.", "In our tests the cohesive energies of 22 transition metals missed by 0.4 eV per atom on average, and a compound carries its elements' errors in proportion.", "The states at the Fermi level are averaged over about 0.1 eV.", "The formation energy is relative to fcc Ag and α-Ga."], "structure": {"cell": {"a": 4.135}, "sites": [["Ag", "1a", 0, 0, 0], ["Ga", "3c", 0, 0.5, 0.5]], "relaxed_in": "r²SCAN", "before_relaxation": {"source": "a calculated one from the Alexandria database", "space_group": "Pm-3m", "cell": {"a": 4.194}, "sites": [["Ag", "1a", 0, 0, 0], ["Ga", "3c", 0, 0.5, 0.5]]}}, "values": {"formation_energy_eV_per_atom": 0.143, "energy_above_hull_meV_per_atom": 147, "cohesive_energy_eV_per_atom": 2.7, "band_gap_eV": 0.0, "states_at_fermi_level_per_eV_per_atom": 0.41, "unenhanced_sommerfeld_coefficient_mJ_per_K2_per_mol_of_atoms": 0.96, "density_g_per_cm3": 7.45, "volume_Å3_per_atom": 17.67, "magnetic_order": "none", "dimensions_of_bonding": 3, "is_polar": false, "nearest_neighbours_Å": {"Ag–Ga": 2.92}, "neighbours": {"Ag": "12 Ga at 2.92 Å [cuboctahedron]", "Ga": "4 Ag at 2.92 Å and 8 Ga at 2.92 Å [cuboctahedron]"}, "lowest_mixture_of_other_formulas": [{"formula": "Ga", "share_of_atoms": 0.667}, {"formula": "Ag3Ga", "space_group": "R3", "share_of_atoms": 0.333, "formation_energy_eV_per_atom": -0.014, "structure_is_by_analogy": true}], "energy_above_that_mixture_meV_per_atom": 147}, "notes_on_the_results": {"notes": ["Another structure of this formula, one from Alexandria in space group Pmm2, lies 66 meV per atom below the crystal. That structure has a formation energy of 0.076 eV per atom and 17.8 Å³ per atom, and is listed with 4 atoms in its primitive cell. On its own mesh of k-points, that structure's gap is zero in r²SCAN.", "No moments survive from a start with parallel spins."]}, "run_times": {"relaxation_and_ground_state": ["The learned potential PET-MAD, first guess at the structure, which DFT may not use (4 atoms): 15 s on 4 vCPUs (AMD EPYC).", "r²SCAN single point, 3 runs (4 atoms): from 5 s (500 k-points, light settings) to 7 s (500 k-points, spin-polarised, light settings) on 4 vCPUs (Intel Xeon), summing to 18 s.", "r²SCAN relaxation, 2 runs (4 atoms, 5 steps): 8 s (9×9×9 k-mesh) and 19 s (3,456 k-points) on 4 vCPUs.", "r²SCAN single point with band energies (4 atoms, 686 k-points, bands at 118 k-points): 8 s on 4 vCPUs (AMD EPYC).", "Together these used 4.5 vCPU-minutes."]}}